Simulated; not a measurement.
{"step": "Al(C2H5)3* → Al(C2H5)2* + C2H5*", "covered_by": "chd*, 3 in the cell, or 1.9 a nm²", "abbreviations": {"chd": "1,3-cyclohexadiene, C6H8"}, "face": "RuAl(100)", "about": "Part of a network of reactions for the thermal atomic layer deposition of RuAl on itself. The slab was cut from the crystal at rev-vdW-DF2's lattice (a = 2.993 Å), and is 8.8 Å thick, with its lowest 57% of atoms held and Al outermost. In rev-vdW-DF2 it had the lowest surface energy of 8 endings of 5 low-index faces that aren't polar, each in its smallest cell, at chemical potentials midway between those of the film's equilibria with its two neighbouring solids. In rev-vdW-DF2's tests of this slab with Cl, CO and an adatom, a finer k-mesh than the energies' moved an energy of adsorption by up to 0.02 eV (0.9%), a wider cell (where the site was the same) by 0.02 eV (0.9%), and more held layers by 0.02 eV (1.2%), where the percentages are of those energies' mean size.", "method": "Plane-wave PAW DFT in our DFT code. rev-vdW-DF2 made the structures and vibrations, from starts that learned potentials proposed, and r²SCAN+rVV10, optB88-vdW and RPBE are single points on those structures. optB88-vdW is close kin to rev-vdW-DF2, so their agreement shows little. RPBE has no dispersion, so it binds large fragments too weakly, to the slab and to each other. A star marks what is adsorbed. Energies are electronic, with no zero-point energy unless they say so. PET-MAD ran with D3 dispersion. The slab is Al72Ru54, with its lowest 72 atoms held, in a cell of 1.61 nm² by 27.5 Å, with a dipole correction. Its k-mesh is 2×2 shifted for structures and 3×3 for energies, which are extrapolated from a Gaussian smearing of 0.2 eV. Each energy had a search for lower electronic states. rev-vdW-DF2's also tested for a magnet, and the other methods have spin only where it found one. In a bond or a structure the slab's atoms are marked (s) and the layer's (l), and z is from the slab's highest atom under the layer alone. Atoms count as bonded within 1.22 times the sum of their covalent radii plus 0.1 Å, and hollows of different stacking aren't told apart. Wavenumbers are with the slab held still, so by the reduced mass the stretch of a bond to one of its atoms is too low, by up to about half where that atom is much the lighter. The layer is held still too, so the stretch of a heavy atom's bond to one of its light atoms can be several times too low. The layer's copies are spectators, and whatever the equation names is added to them. Every structure has that same count, which stay whole on the slab but are arranged anew, and its energy is taken against the layer alone, as its own search arranged it, which needn't be the lowest way. What is added can squeeze the spectators into the rest of a small cell, which can cost more than on a wide face at this coverage. Only a metal atom that is added, bare or in a complex, may bond to spectators, and not if one of its ligands is their like. Any other bond to one counts as another species, and so as another step. Whether such a layer would form, or last at a process's temperature, isn't tested here. Each reactant and product is at its lowest found, in a cell of its own with the whole layer. But Al(C2H5)3* was sought by landing the free molecule, so a lower form may lie behind a barrier. A path may pass through such a form, and the values still count from the given one.", "the_layer_alone_in_rev-vdW-DF2": {"copies_by_their_bonds": {"C to 1 Al (×4)": 2, "C to 1 Al (×3)": 1}}, "search": "The learned potential PET-MAD began 18 scans and 40 guesses with the bonds half made, tried tops in 80 further arrangements of the spectators, and refined the lowest. DFT tried 3 of its lowest paths, and a lower one may exist. Moves between sites, of the spectators too, are taken to be faster than the step.", "known_errors": ["Against 15 barriers of small molecules on Ru, Rh, Ir and NiAl, derived from measurements (three are those of functionals that match molecular beams, one of them RPBE), the mean absolute error was 0.41 eV (46% of the mean size) in rev-vdW-DF2, 0.50 (55%) in r²SCAN+rVV10, 0.35 (39%) in optB88-vdW and 0.16 (18%) in RPBE. On average rev-vdW-DF2 put the 7 from the gas 0.56 eV (77%) too low, the 5 splittings on the surface 0.29 eV (31%) too low and the 3 recombinations 0.28 eV (22%) too high. In rev-vdW-DF2, 29 differences between them of over 0.2 eV (0.87 on average) were 58% off, and 86% had the right sign. So rev-vdW-DF2 missed our pass mark (0.2 eV and 25%, with differences under 50% off and 85% right in sign). RPBE met it. Trends between faces are barely tested. No measured case had a halogen, a precursor or a large ligand, or was on Mo or a silicide.", "In all 26 whole reactions that were checked against tabulated enthalpies (of metal halides, carbonyls and RuO₄), all four methods put the way from the gaseous precursor to the film too far uphill, by a mean 1.6 to 1.9 eV a molecule (47% to 57% of the mean size). Their spread doesn't show this error, and how it's shared among the steps is unknown.", "That check is of clean faces. Among spectators only two values were checked, water's binding among O on Ru and CO's barrier to burning among O on Rh (with 0.44 of a layer, against the measured 0.5), and the mean absolute error was 0.18 eV (20% of the mean size) in rev-vdW-DF2, 0.33 (37%) in r²SCAN+rVV10, 0.18 (21%) in optB88-vdW and 0.27 (30%) in RPBE. These are too few for a pass.", "A lower arrangement may exist. A fragment that is no step's reactant has seldom had such a start.", "Of 161 random states and tops on covered faces, a search twice as long from another seed found one lower by over 0.1 eV for 29 (18%), by 1.12 eV at most, and only a higher one for 25. It found one for 1 of the 2 that had none.", "In 14 random cases with no spin in the narrower cells, VASP's r²SCAN+rVV10 gave the saddles' heights over their two ends within 0.008 eV of this program's on average (1.0% of their mean size), and 0.04 eV at worst."], "outcome": "The top is a saddle that was converged on DFT's forces, with a negative curvature along its mode. DFT relaxations from its two sides gave the structures before and after it. Those could stop at 0.05 eV/Å, so either may be a shelf and no true minimum.", "top_above_the_reactants_eV": {"covered": {"rev-vdW-DF2": 1.0, "r²SCAN+rVV10": 1.37, "optB88-vdW": 0.89, "RPBE": 0.62, "range": "0.75 eV, 77% of their mean size (0.48 eV without RPBE)"}, "clean": {"rev-vdW-DF2": 0.79, "r²SCAN+rVV10": 0.95, "optB88-vdW": 0.74, "RPBE": 0.7}}, "top_above_the_free_molecule_eV": {"covered": {"rev-vdW-DF2": -0.69, "r²SCAN+rVV10": -0.57, "optB88-vdW": -0.89, "RPBE": 0.91, "range": "1.80 eV, 235% of their mean size (0.32 eV without RPBE)", "signs": "differ, but only by RPBE's"}, "clean": {"rev-vdW-DF2": -0.9, "r²SCAN+rVV10": -0.94, "optB88-vdW": -0.95, "RPBE": 0.4}}, "rise_of_the_top_from_the_clean_face_eV": {"rev-vdW-DF2": 0.2, "r²SCAN+rVV10": 0.37, "optB88-vdW": 0.06, "RPBE": 0.51, "range": "0.45 eV, 158% of their mean size (0.31 eV without RPBE)", "signs": "agree"}, "entrance": "PET-MAD pressed the molecule through the layer onto the slab and lifted it off in several ways, and DFT relaxed only the highest point of the lowest one or two, with the height of its centre held and springs that keep its bonds from stretching far, which can raise it. A point whose layer then moved by over 0.8 Å is passed over, so the easiest way in may be lower. It lay 5.3 Å from the slab, and at -0.20 eV against the free molecule in rev-vdW-DF2. So no clear barrier over the gas was seen, but the potential may hide one further in.", "rates": {"about": "By transition-state theory, at kT/h over the highest in free energy of the top and the two sides, with no tunnelling, diffusion or count of equivalent paths. Where two fragments meet, a constant is per site, and is to be multiplied by both coverages. The adsorbate's atoms vibrate harmonically on a rigid slab, with imaginary modes and those under 50 cm⁻¹ raised to that, which understates the entropy of what is loosely bound. They leave out the layer's own vibrations and the entropy of its arrangements. The products apart have no energy here, so no rise to them is counted.", "°C": [200, 300, 400], "forward": {"rev-vdW-DF2_zero_point_change_to_the_top_eV": -0.04, "rev-vdW-DF2_prefactor_over_the_top_at_300_°C_per_s": "6.5e+13", "log10_rate_constant_per_s": {"rev-vdW-DF2": [3.5, 5.3, 6.6], "r²SCAN+rVV10": [-0.4, 2.1, 3.9], "optB88-vdW": [4.7, 6.3, 7.5], "RPBE": [7.6, 8.7, 9.5], "range": [8.0, 6.6, 5.6], "range_without_RPBE": [5.1, 4.2, 3.6]}}, "from_the_gas": {"about": "Of an ideal gas that is trapped at every collision, and then either leaves or takes this step, on 15 sites a nm². It assumes a free way to where the path begins, which may be a ready hole in the layer, so the real chance may be orders of magnitude lower.", "collisions_per_site_and_s_at_10_Pa": [7600.0, 6900.0, 6300.0], "log10_chance_per_collision_if_the_way_in_is_free": {"rev-vdW-DF2": [-0.1, -0.6, -1.2], "r²SCAN+rVV10": [-0.7, -1.5, -2.1], "optB88-vdW": [0.0, 0.0, -0.2], "RPBE": [-16.3, -14.5, -13.2], "range": [16.3, 14.5, 13.0], "range_without_RPBE": [0.7, 1.5, 1.9]}}}, "in_rev-vdW-DF2": {"apart": {"Al(C2H5)3*": "Al to 4 Al and 1 Ru; C to 1 Al"}, "along_the_path": {"before": {"eV_against_the_top_on_the_structures_mesh": -0.05, "parting_Al1–C16_Å": 2.16, "bonded": "Al to 2 Al; C to 1 Al"}, "top": {"eV_against_the_top_on_the_structures_mesh": 0.0, "parting_Al1–C16_Å": 2.58, "bonded": "Al to 1 Al; C to 1 Al"}, "after": {"eV_against_the_top_on_the_structures_mesh": -0.22, "parting_Al1–C16_Å": 2.89, "bonded": "Al to 1 Al; C to 1 Al"}}, "at_the_top": {"bonds_to_the_slab_Å": {"Al1–Al(s)": [2.63], "C16–Al(s)": [2.13]}, "own_bonds_Å": {"Al1–C2": 2.0, "C2–C5": 1.54, "Al1–C9": 2.02, "C9–C12": 1.53, "Al1–H17": 1.99, "C16–C19": 1.53}, "bader_charge_e": -1.01, "bader_charges_e": {"Al1": 1.3, "C2": -0.63, "C5": 0.04, "C9": -0.61, "C12": 0.04, "C16": -0.64, "C19": 0.03}, "work_function_eV": {"the_layer_alone": 3.58, "with_it": 3.75}, "wavenumbers_cm-1": "58i 32 47 61 82 88 104 116 122 156 173 187 207 225 232 243 256 340 367 486 512 565 590 604 888 891 900 919 931 947 981 986 991 1141 1165 1185 1214 1218 1262 1343 1353 1357 1361 1374 1394 1408 1430 1438 1445 1450 1459 2741 2815 2827 2865 2893 2904 2908 2923 2934 2944 2962 2974 2992 3003 3031", "to_the_nearest_spectators_Å": ["H20–H(l) 1.96", "H11–H(l) 2.14", "H18–H(l) 2.22"], "structure_Å": "Al1 0.00 0.00 2.36; C2 0.86 -0.93 3.92; H3 1.69 -0.27 4.23; H4 1.35 -1.85 3.55; C5 0.00 -1.27 5.15; H6 0.59 -1.75 5.94; H7 -0.46 -0.36 5.58; H8 -0.83 -1.96 4.90; C9 -1.17 1.60 2.78; H10 -0.87 2.41 2.06; H11 -2.21 1.34 2.50; C12 -1.15 2.19 4.19; H13 -1.73 3.12 4.28; H14 -0.12 2.42 4.51; H15 -1.56 1.47 4.92; C16 -1.98 -1.63 2.08; H17 -1.61 -1.03 2.93; H18 -2.93 -1.10 1.85; C19 -2.30 -2.98 2.74; H20 -1.40 -3.42 3.16; H21 -3.05 -2.88 3.55; H22 -2.70 -3.72 2.02; Al(s) 0.86 0.22 -0.11; Al(s) -1.31 -1.79 0.06; H(l) -0.79 -5.28 3.29; H(l) -3.22 3.21 2.27; H(l) -5.09 -0.79 2.23"}}, "notes": ["Some of the clean face's values are from a cell of another width.", "In RPBE the reactant lies above the free molecule at this structure, so barriers and rates from that state mean little there."], "run_times": ["a search for a fragment's layers with the learned potential PET-MAD (252 atoms): 9,763 s on 16 vCPUs (AMD EPYC).", "anneals by molecular dynamics, and relaxations with a learned potential, and not DFT (168 atoms): 52 s on one shared H100.", "relaxations with a learned potential, and not DFT (168 atoms): 2 s on one shared H100.", "rev-vdW-DF2 relaxation of a slab in our DFT code, 4 runs (168 atoms): 242 to 292 s each on 16 vCPUs (AMD EPYC).", "rev-vdW-DF2 single point on a slab in our DFT code, with a search for lower electronic states, 3 runs (168 to 190 atoms): 46 to 422 s each on 16 vCPUs (AMD EPYC).", "a search for a fragment's poses with the learned potential PET-MAD (148 atoms): 2,093 s on 16 vCPUs (AMD EPYC).", "a search for a step's saddles with the learned potential PET-MAD, 2 runs (148 to 190 atoms): 2,459 to 3,155 s each on 16 vCPUs (AMD EPYC, Intel Xeon).", "a search for a fragment's poses among spectators with the learned potential PET-MAD (190 atoms): 2,369 s on 16 vCPUs (Intel Xeon).", "rev-vdW-DF2 search for a saddle and its ends in our DFT code, with the learned potential PET-MAD choosing the steps (190 atoms): 1,793 s on 16 vCPUs (Intel Xeon).", "r²SCAN+rVV10 single point on a slab in our DFT code, with a search for lower electronic states, 2 runs (168 to 190 atoms): 232 to 254 s each on 16 vCPUs (AMD EPYC).", "optB88-vdW single point on a slab in our DFT code, with a search for lower electronic states, 2 runs (168 to 190 atoms): 142 to 152 s each on 16 vCPUs (AMD EPYC, Intel Xeon).", "RPBE single point on a slab in our DFT code, with a search for lower electronic states, 2 runs (168 to 190 atoms): 110 to 112 s each on 16 vCPUs (AMD EPYC, Intel Xeon).", "rev-vdW-DF2 force constants of an adsorbate by finite differences in our DFT code, 4 runs (190 atoms): 785 to 2,874 s each on 16 vCPUs (AMD EPYC, Intel Xeon)."]}